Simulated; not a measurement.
{"formula": "Ag3AsS3", "space_group": "R3c", "property": "electronic permittivity and Born charges", "method": {"name": "HSE06 perturbation theory, with the ions held, on the structure from r²SCAN", "program": "dft", "known_error": "In our tests of HSE06 on 19 crystals without moments, the electronic permittivity was typically 2% from the measured one, and at worst 35% too low."}, "notes": ["The indices and the reflectance, at normal incidence, hold well below the gap and above the vibrations, and the polarisability is by Clausius and Mossotti's relation. A single permittivity is a mean over directions, and the single index and the reflectance follow from the mean electronic permittivity. The principal indices are listed lowest first, and the birefringence is their spread.", "Tensors have x along a and y in the plane of a and b, and a Born tensor is that of the atom at its site's listed position, with a row for each direction of the field.", "The structure's stability wasn't tested in HSE06.", "The remaining notes are on the crystal's structure and ground state.", "r²SCAN puts Cu's and Ag's filled d levels too high, so such a compound's gap is typically 0.6 to 1.1 eV too narrow, and can close."], "caution": "Some of these results are doubtful; see the notes after them.", "values": {"electronic_permittivity": 6.8, "refractive_index": 2.61, "principal_refractive_indices": [2.442, 2.686, 2.686], "birefringence": 0.244, "reflectance_below_the_gap": 0.198, "electronic_polarisability_Å3_per_formula_unit": 23.9, "electronic_permittivity_tensor": [[7.21, 0, 0], [0, 7.21, 0], [0, 0, 5.96]], "born_charges_e": [{"site": "Ag", "mean": 0.94, "tensor": [[0.81, -0.09, 0.19], [0, 1.16, 0], [0.14, 0.12, 0.86]]}, {"site": "As", "mean": 1.95, "tensor": [[2.5, -0.13, 0], [0.13, 2.5, 0], [0, 0, 0.85]]}, {"site": "S", "mean": -1.59, "tensor": [[-2.2, -0.46, 0.66], [-0.49, -1.43, 0.39], [0.18, 0.24, -1.15]]}]}, "measured": ["The measured refractive index is 2.518, for light of 4,620 nm polarised along c (quoted by Durvasula and Murarka, GACIAC HB-84-01, 1984).", "The measured refractive index is 2.732, for light of 4,620 nm polarised in the basal plane (quoted by Durvasula and Murarka, GACIAC HB-84-01, 1984).", "An index that is measured with visible or near-infrared light lies above its long-wavelength limit, and the more so the nearer the light is to the gap.", "Measured: electronic permittivity 7.45 (proustite, in the basal plane, 295 K).", "Measured: electronic permittivity 6.3 (proustite, along c, 295 K).", "Measured: refractive index 2.98 (single crystal, at 633 nm, light polarisation listed as parallel, [001] acoustic wave).", "Measured: refractive index 2.7.", "Measured: refractive index 2.89 (proustite, mean of principal indices).", "Measured: size of the birefringence 0.295 (proustite, at 589 nm)."], "structure": {"cell": {"a": 10.733, "c": 9.138}, "sites": [["Ag", "18b", 0.0374, 0.4135, 0], ["As", "6a", 0, 0, 0.1167], ["S", "18b", 0.2155, 0.0996, 0.9971]], "relaxed_in": "r²SCAN", "starting_structure": "a measured one from the Crystallography Open Database"}, "ground_state": {"method": "r²SCAN", "program": "dft", "energy_above_hull_meV_per_atom": 0, "magnetic_order": "none"}, "notes_on_the_results": {"notes": ["Where the gap without exact exchange is narrow or closed, as it is here, HSE06's electronic permittivity can be far off.", "The remaining notes are on the crystal's structure and ground state.", "In a separate calculation of its elastic constants at 0 K, a strain lowered the structure's energy, so it came out mechanically unstable. These values are for it undistorted."]}, "run_times": {"this_property": ["HSE06 single point (14 atoms, 3×3×3 k-mesh): 28 s on 16 vCPUs (AMD EPYC).", "HSE06 DFPT permittivity and Born charges with their ground state (14 atoms, 3×3×3 k-mesh, 6×6×6 k-mesh for the field's response in a reduced basis, 2×2×2 k-mesh for the exact exchange in that response): 19 min on 32 vCPUs (AMD EPYC).", "Together these used 10 vCPU-hours."]}}